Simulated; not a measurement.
{"material": "amorphous Al₀.₈Ta₀.₂O₁.₇ on GaN", "family": "amorphous insulators on GaN and silicon carbide", "design": {"channel": "GaN", "host": "Al", "guest": "Ta", "share": 0.2, "nitrogen": 0}, "what": "one periodic stack of amorphous Al₀.₈Ta₀.₂O₁.₇ and GaN(0001), with two interfaces", "formula": "Al37Ga120Ta9H18N120O87", "method": "Quenched from the melt with the learned potential PET-MAD, and partly relaxed in r²SCAN with the channel's inner planes held. The barriers use this stack's line-up, HSE06 edges for the channel, and dielectric-dependent PBE0 edges for the vibrating glass. The channel is two mirrored halves, whose backs are capped with hydrogen and face each other across a gap.", "check_against_measurements": {"summary": "Barriers for holes were compared with 18 photoemission values from three groups, mostly of simple oxides on GaN. A change of insulator within one group's values was 0.63 eV off, against 1.03 eV for predicting no change, but among the metal oxides alone it was hardly better than predicting no change. Barriers for electrons failed the same check (1.6 eV off, no better than no change), and oxynitrides, the interface's own dipole and the other properties are unchecked.", "properties": {"barrier for holes": {"bar": "missed, with an error in a change of 0.63 eV, where 0.5 was allowed and predicting no change gives 1.03", "least_change_taken_as_resolved": "0.65 eV"}}, "failed": {"barrier for electrons": "an error in a change of 1.63 eV, against a bar of 0.50 and 1.60 for predicting no change"}}, "known_limit": "Against 12 measured cases on GaN and SiC, ten of this method's conduction edges were within about 0.8 eV, as often high as low. MgO's was about 3 eV too low, and that of an oxide of Al and Ti 1.5 eV too high. So a change in the barrier for electrons between insulators was no better than predicting none.", "caveats": ["By our own rule, a cell is partly crystallised if its cations' strongest Bragg peak is over half a perfect crystal's. Glassy ones have 0.15 to 0.4 of it, and some lie between.", "The hybrid's gaps of these glasses can miss those of real films by about 2 eV either way. Silica's is 9.9 eV against a measured 8.9 (Afanas'ev and Stesmans, 2000), and MgO's barriers on GaN are 2.3 eV for holes and 0.1 for electrons, against a measured 1.2 and 2.8 (Supardan and colleagues, 2019)."], "against_photoemission": "This very pair wasn't compared. In the check's Al₂O₃ on GaN, the insulator's conduction edge over the channel's valence edge is 0.13 eV above the median of 3 series of measurements (whose values span 0.8 eV), and the barrier for holes is within 0.1 eV of the median of 2 series of measurements (whose values span 0.8 eV). This design may miss by another amount.", "quench_ps": 13.8, "partly_crystallised": false, "strongest_bragg_peak_of_the_cations": 0.332, "barriers_ev": {"electrons": 2.338, "holes": 1.611}, "r2scan_gap_at_one_k_point_ev": 2.071, "largest_force_left_ev_angstrom": 0.099, "structure_from_learned_potential": {"lattice_angstrom": [[9.567, 5.524, 0.0], [-9.567, 5.524, 0.0], [0.0, 0.0, 45.858]], "sites_fractional": [["Ga", 0.0007, 0.5006, 0.6117], ["Ga", 0.166, 0.8309, 0.6089], ["Ga", 0.0018, 0.9971, 0.6102], ["Ga", 0.1739, 0.3384, 0.6122], ["Ga", 0.3362, 0.664, 0.6105], ["Ga", 0.3334, 0.163, 0.6132], ["Ga", 0.5037, 0.4984, 0.6079], ["Ga", 0.6762, 0.8339, 0.6136], ["Ga", 0.505, 0.0059, 0.6105], ["Ga", 0.6729, 0.3327, 0.6123], ["Ga", 0.8344, 0.6647, 0.6111], ["Ga", 0.8387, 0.168, 0.6112], ["N", 0.1689, 0.6655, 0.5969], ["N", 0.334, 0.9989, 0.5974], ["N", 0.17, 0.1682, 0.5988], ["N", 0.3378, 0.5004, 0.5962], ["N", 0.5068, 0.8357, 0.6001], ["N", 0.5017, 0.3265, 0.5987], ["N", 0.6704, 0.6687, 0.5967], ["N", 0.8366, 0.9996, 0.5978], ["N", 0.6725, 0.1689, 0.5966], ["N", 0.8349, 0.4984, 0.5971], ["N", 0.9998, 0.8299, 0.5964], ["N", 0.0065, 0.3367, 0.5984], ["Ga", 0.1665, 0.666, 0.5548], ["Ga", 0.3335, 0.0003, 0.5549], ["Ga", 0.1675, 0.1673, 0.5557], ["Ga", 0.3332, 0.4998, 0.5544], ["Ga", 0.5016, 0.8338, 0.556], ["Ga", 0.5002, 0.3313, 0.5554], ["Ga", 0.668, 0.6681, 0.5548], ["Ga", 0.8332, 0.9996, 0.5553], ["Ga", 0.6679, 0.1676, 0.5548], ["Ga", 0.8335, 0.4997, 0.555], ["Ga", 0.9993, 0.8324, 0.5544], ["Ga", 0.001, 0.334, 0.5556], ["N", 0.0, 0.5, 0.5412], ["N", 0.1667, 0.8333, 0.5412], ["N", 0.0, 0.0, 0.5412], ["N", 0.1667, 0.3333, 0.5412], ["N", 0.3333, 0.6667, 0.5412], ["N", 0.3333, 0.1667, 0.5412], ["N", 0.5, 0.5, 0.5412], ["N", 0.6667, 0.8333, 0.5412], ["N", 0.5, 0.0, 0.5412], ["N", 0.6667, 0.3333, 0.5412], ["N", 0.8333, 0.6667, 0.5412], ["N", 0.8333, 0.1667, 0.5412], ["Ga", 0.0, 0.5, 0.4986], ["Ga", 0.1667, 0.8333, 0.4986], ["Ga", 0.0, 0.0, 0.4986], ["Ga", 0.1667, 0.3333, 0.4986], ["Ga", 0.3333, 0.6667, 0.4986], ["Ga", 0.3333, 0.1667, 0.4986], ["Ga", 0.5, 0.5, 0.4986], ["Ga", 0.6667, 0.8333, 0.4986], ["Ga", 0.5, 0.0, 0.4986], ["Ga", 0.6667, 0.3333, 0.4986], ["Ga", 0.8333, 0.6667, 0.4986], ["Ga", 0.8333, 0.1667, 0.4986], ["N", 0.1667, 0.6667, 0.4846], ["N", 0.3333, 1.0, 0.4846], ["N", 0.1667, 0.1667, 0.4846], ["N", 0.3333, 0.5, 0.4846], ["N", 0.5, 0.8333, 0.4846], ["N", 0.5, 0.3333, 0.4846], ["N", 0.6667, 0.6667, 0.4846], ["N", 0.8333, 1.0, 0.4846], ["N", 0.6667, 0.1667, 0.4846], ["N", 0.8333, 0.5, 0.4846], ["N", 0.0, 0.8333, 0.4846], ["N", 1.0, 0.3333, 0.4846], ["Ga", 0.1667, 0.6667, 0.4419], ["Ga", 0.3333, 1.0, 0.4419], ["Ga", 0.1667, 0.1667, 0.4419], ["Ga", 0.3333, 0.5, 0.4419], ["Ga", 0.5, 0.8333, 0.4419], ["Ga", 0.5, 0.3333, 0.4419], ["Ga", 0.6667, 0.6667, 0.4419], ["Ga", 0.8333, 1.0, 0.4419], ["Ga", 0.6667, 0.1667, 0.4419], ["Ga", 0.8333, 0.5, 0.4419], ["Ga", 0.0, 0.8333, 0.4419], ["Ga", 1.0, 0.3333, 0.4419], ["N", 0.0, 0.5, 0.428], ["N", 0.1667, 0.8333, 0.428], ["N", 0.0, 0.0, 0.428], ["N", 0.1667, 0.3333, 0.428], ["N", 0.3333, 0.6667, 0.428], ["N", 0.3333, 0.1667, 0.428], ["N", 0.5, 0.5, 0.428], ["N", 0.6667, 0.8333, 0.428], ["N", 0.5, 0.0, 0.428], ["N", 0.6667, 0.3333, 0.428], ["N", 0.8333, 0.6667, 0.428], ["N", 0.8333, 0.1667, 0.428], ["Ga", 0.0, 0.5, 0.3853], ["Ga", 0.1667, 0.8333, 0.3853], ["Ga", 0.0, 0.0, 0.3853], ["Ga", 0.1667, 0.3333, 0.3853], ["Ga", 0.3333, 0.6667, 0.3853], ["Ga", 0.3333, 0.1667, 0.3853], ["Ga", 0.5, 0.5, 0.3853], ["Ga", 0.6667, 0.8333, 0.3853], ["Ga", 0.5, 0.0, 0.3853], ["Ga", 0.6667, 0.3333, 0.3853], ["Ga", 0.8333, 0.6667, 0.3853], ["Ga", 0.8333, 0.1667, 0.3853], ["N", 0.1667, 0.6667, 0.3713], ["N", 0.3333, 1.0, 0.3713], ["N", 0.1667, 0.1667, 0.3713], ["N", 0.3333, 0.5, 0.3713], ["N", 0.5, 0.8333, 0.3713], ["N", 0.5, 0.3333, 0.3713], ["N", 0.6667, 0.6667, 0.3713], ["N", 0.8333, 1.0, 0.3713], ["N", 0.6667, 0.1667, 0.3713], ["N", 0.8333, 0.5, 0.3713], ["N", 0.0, 0.8333, 0.3713], ["N", 1.0, 0.3333, 0.3713], ["H", 0.3333, 1.0, 0.3491], ["H", 0.1667, 0.1667, 0.3491], ["H", 0.3333, 0.5, 0.3491], ["H", 0.5, 0.8333, 0.3491], ["H", 0.6667, 0.6667, 0.3491], ["H", 0.6667, 0.1667, 0.3491], ["H", 0.8333, 0.5, 0.3491], ["H", 0.0, 0.8333, 0.3491], ["H", 1.0, 0.3333, 0.3491], ["Ga", 0.0025, 0.4964, 0.9975], ["Ga", 0.1616, 0.8337, 1.0], ["Ga", 0.0014, 0.0039, 0.9996], ["Ga", 0.1743, 0.3338, 0.0002], ["Ga", 0.3311, 0.6632, 0.0029], ["Ga", 0.3393, 0.1674, 0.0001], ["Ga", 0.5058, 0.5009, 0.9994], ["Ga", 0.6634, 0.8332, 0.0018], ["Ga", 0.5006, 0.9999, 0.0026], ["Ga", 0.6708, 0.3324, 0.9965], ["Ga", 0.8318, 0.6763, 0.9975], ["Ga", 0.8393, 0.1673, 0.0009], ["N", 0.1625, 0.6656, 0.0133], ["N", 0.3315, 0.998, 0.0142], ["N", 0.172, 0.1673, 0.0137], ["N", 0.3383, 0.5003, 0.0148], ["N", 0.4966, 0.8324, 0.0154], ["N", 0.5067, 0.3326, 0.0134], ["N", 0.6685, 0.6699, 0.0151], ["N", 0.8327, 0.9985, 0.0142], ["N", 0.6705, 0.1684, 0.0138], ["N", 0.8357, 0.5041, 0.0096], ["N", 0.9973, 0.836, 0.0144], ["N", 0.0068, 0.3354, 0.0144], ["Ga", 0.1653, 0.6664, 0.0563], ["Ga", 0.3324, 0.9997, 0.0568], ["Ga", 0.1675, 0.1667, 0.0564], ["Ga", 0.3344, 0.4995, 0.0569], ["Ga", 0.5, 0.8332, 0.0576], ["Ga", 0.5015, 0.3334, 0.056], ["Ga", 0.6673, 0.6668, 0.0567], ["Ga", 0.8336, 0.9998, 0.0567], ["Ga", 0.6676, 0.1678, 0.0565], ["Ga", 0.8334, 0.5007, 0.0548], ["Ga", 0.9988, 0.8334, 0.0564], ["Ga", 0.0015, 0.3342, 0.0565], ["N", 0.0, 0.5, 0.0706], ["N", 0.1667, 0.8333, 0.0706], ["N", 0.0, 0.0, 0.0706], ["N", 0.1667, 0.3333, 0.0706], ["N", 0.3333, 0.6667, 0.0706], ["N", 0.3333, 0.1667, 0.0706], ["N", 0.5, 0.5, 0.0706], ["N", 0.6667, 0.8333, 0.0706], ["N", 0.5, 0.0, 0.0706], ["N", 0.6667, 0.3333, 0.0706], ["N", 0.8333, 0.6667, 0.0706], ["N", 0.8333, 0.1667, 0.0706], ["Ga", 0.0, 0.5, 0.1133], ["Ga", 0.1667, 0.8333, 0.1133], ["Ga", 0.0, 0.0, 0.1133], ["Ga", 0.1667, 0.3333, 0.1133], ["Ga", 0.3333, 0.6667, 0.1133], ["Ga", 0.3333, 0.1667, 0.1133], ["Ga", 0.5, 0.5, 0.1133], ["Ga", 0.6667, 0.8333, 0.1133], ["Ga", 0.5, 0.0, 0.1133], ["Ga", 0.6667, 0.3333, 0.1133], ["Ga", 0.8333, 0.6667, 0.1133], ["Ga", 0.8333, 0.1667, 0.1133], ["N", 0.1667, 0.6667, 0.1272], ["N", 0.3333, 1.0, 0.1272], ["N", 0.1667, 0.1667, 0.1272], ["N", 0.3333, 0.5, 0.1272], ["N", 0.5, 0.8333, 0.1272], ["N", 0.5, 0.3333, 0.1272], ["N", 0.6667, 0.6667, 0.1272], ["N", 0.8333, 1.0, 0.1272], ["N", 0.6667, 0.1667, 0.1272], ["N", 0.8333, 0.5, 0.1272], ["N", 0.0, 0.8333, 0.1272], ["N", 1.0, 0.3333, 0.1272], ["Ga", 0.1667, 0.6667, 0.1699], ["Ga", 0.3333, 1.0, 0.1699], ["Ga", 0.1667, 0.1667, 0.1699], ["Ga", 0.3333, 0.5, 0.1699], ["Ga", 0.5, 0.8333, 0.1699], ["Ga", 0.5, 0.3333, 0.1699], ["Ga", 0.6667, 0.6667, 0.1699], ["Ga", 0.8333, 1.0, 0.1699], ["Ga", 0.6667, 0.1667, 0.1699], ["Ga", 0.8333, 0.5, 0.1699], ["Ga", 0.0, 0.8333, 0.1699], ["Ga", 1.0, 0.3333, 0.1699], ["N", 0.0, 0.5, 0.1839], ["N", 0.1667, 0.8333, 0.1839], ["N", 0.0, 0.0, 0.1839], ["N", 0.1667, 0.3333, 0.1839], ["N", 0.3333, 0.6667, 0.1839], ["N", 0.3333, 0.1667, 0.1839], ["N", 0.5, 0.5, 0.1839], ["N", 0.6667, 0.8333, 0.1839], ["N", 0.5, 0.0, 0.1839], ["N", 0.6667, 0.3333, 0.1839], ["N", 0.8333, 0.6667, 0.1839], ["N", 0.8333, 0.1667, 0.1839], ["Ga", 0.0, 0.5, 0.2265], ["Ga", 0.1667, 0.8333, 0.2265], ["Ga", 0.0, 0.0, 0.2265], ["Ga", 0.1667, 0.3333, 0.2265], ["Ga", 0.3333, 0.6667, 0.2265], ["Ga", 0.3333, 0.1667, 0.2265], ["Ga", 0.5, 0.5, 0.2265], ["Ga", 0.6667, 0.8333, 0.2265], ["Ga", 0.5, 0.0, 0.2265], ["Ga", 0.6667, 0.3333, 0.2265], ["Ga", 0.8333, 0.6667, 0.2265], ["Ga", 0.8333, 0.1667, 0.2265], ["N", 0.1667, 0.6667, 0.2405], ["N", 0.3333, 1.0, 0.2405], ["N", 0.1667, 0.1667, 0.2405], ["N", 0.3333, 0.5, 0.2405], ["N", 0.5, 0.8333, 0.2405], ["N", 0.5, 0.3333, 0.2405], ["N", 0.6667, 0.6667, 0.2405], ["N", 0.8333, 1.0, 0.2405], ["N", 0.6667, 0.1667, 0.2405], ["N", 0.8333, 0.5, 0.2405], ["N", 0.0, 0.8333, 0.2405], ["N", 1.0, 0.3333, 0.2405], ["H", 0.3333, 1.0, 0.2627], ["H", 0.1667, 0.1667, 0.2627], ["H", 0.3333, 0.5, 0.2627], ["H", 0.5, 0.8333, 0.2627], ["H", 0.6667, 0.6667, 0.2627], ["H", 0.6667, 0.1667, 0.2627], ["H", 0.8333, 0.5, 0.2627], ["H", 0.0, 0.8333, 0.2627], ["H", 1.0, 0.3333, 0.2627], ["O", 0.8219, 0.1684, 0.9122], ["Ta", 0.2375, 0.213, 0.9304], ["O", 0.0232, 0.9278, 0.7606], ["O", 0.0156, 0.037, 0.9596], ["O", 0.7147, 0.8173, 0.6539], ["O", 0.1164, 0.8363, 0.9615], ["O", 0.0058, 0.94, 0.8616], ["O", 0.0779, 0.7941, 0.819], ["Ta", 0.045, 0.9445, 0.8234], ["O", 0.08, 0.3938, 0.7006], ["O", 0.3785, 0.3139, 0.905], ["O", 1.0, 0.5352, 0.6522], ["Al", 0.1921, 0.2767, 0.8352], ["O", 0.2878, 0.8919, 0.7663], ["Ta", 0.6327, 0.6322, 0.6747], ["O", 0.9742, 0.7213, 0.9094], ["O", 0.6837, 0.5069, 0.6957], ["Al", 0.4218, 0.4585, 0.787], ["O", 0.4214, 0.8259, 0.9129], ["Al", 0.839, 0.8056, 0.7709], ["Al", 0.6462, 0.1084, 0.8321], ["O", 0.5943, 0.0871, 0.6984], ["O", 0.5839, 0.9972, 0.8616], ["Al", 0.2122, 0.9906, 0.7689], ["O", 0.8582, 0.8148, 0.8091], ["Ta", 0.0086, 0.8662, 0.9339], ["O", 0.5849, 0.6815, 0.9117], ["Al", 0.4485, 0.9721, 0.7816], ["Al", 0.0627, 0.5396, 0.7183], ["Al", 0.9182, 0.0979, 0.9328], ["O", 0.2795, 0.9509, 0.6958], ["Al", 0.654, 0.214, 0.731], ["Al", 0.6481, 0.6793, 0.9451], ["O", 0.5405, 0.2864, 0.8521], ["O", 0.5568, 0.5311, 0.8568], ["Al", 0.7003, 0.0173, 0.7722], ["O", 0.5157, 0.5048, 0.6473], ["O", 0.212, 0.37, 0.6516], ["O", 0.7358, 0.5059, 0.8119], ["O", 0.4769, 0.3318, 0.7969], ["O", 0.0624, 0.196, 0.7369], ["Al", 0.1512, 0.9634, 0.6692], ["O", 0.3103, 0.1217, 0.6543], ["O", 0.2112, 0.6126, 0.8214], ["O", 0.7997, 0.7661, 0.702], ["O", 0.7646, 0.1057, 0.8058], ["O", 0.8123, 0.5625, 0.8628], ["Al", 0.169, 0.7318, 0.838], ["O", 0.9945, 0.3531, 0.7993], ["O", 0.4984, 0.0916, 0.812], ["Al", 0.9295, 0.2057, 0.8256], ["O", 0.7756, 0.2774, 0.8467], ["O", 0.3703, 0.1762, 0.9596], ["Al", 0.1853, 0.4977, 0.7917], ["Al", 0.4303, 0.3555, 0.8674], ["O", 0.5806, 0.0676, 0.7556], ["O", 0.0401, 0.1303, 0.8187], ["Ta", 0.278, 0.4859, 0.6837], ["O", 0.2982, 0.6415, 0.6495], ["O", 0.5077, 0.4466, 0.7523], ["O", 0.2349, 0.0576, 0.8038], ["Al", 0.8523, 0.9442, 0.8739], ["O", 0.22, 0.3599, 0.9601], ["Al", 0.3994, 0.3058, 0.7299], ["O", 0.29, 0.8843, 0.8575], ["Al", 0.9371, 0.5766, 0.8878], ["O", 0.0489, 0.4935, 0.7547], ["O", 0.868, 0.1786, 0.9618], ["O", 0.0453, 0.3401, 0.8545], ["O", 0.4888, 0.9852, 0.9617], ["O", 0.6791, 0.2832, 0.9554], ["O", 0.2927, 0.41, 0.8614], ["Al", 0.7143, 0.1889, 0.6688], ["O", 0.2667, 0.1352, 0.7436], ["O", 0.0934, 0.6174, 0.8684], ["O", 0.8348, 0.1655, 0.6504], ["Al", 0.5341, 0.7305, 0.7814], ["Ta", 0.4324, 0.9484, 0.8849], ["Al", 0.1886, 0.496, 0.9457], ["Al", 0.8801, 0.2586, 0.8785], ["O", 0.8087, 0.2968, 0.7037], ["O", 0.8571, 0.0972, 0.8597], ["O", 0.1602, 0.8223, 0.6501], ["O", 0.2157, 0.6421, 0.6986], ["O", 0.7184, 0.7885, 0.8571], ["O", 0.321, 0.6601, 0.9618], ["Ta", 0.437, 0.098, 0.6832], ["Al", 0.5046, 0.1434, 0.9447], ["O", 0.7111, 0.3397, 0.6532], ["O", 0.5307, 0.8787, 0.7915], ["O", 0.8865, 0.407, 0.9021], ["O", 0.3153, 0.363, 0.7051], ["O", 0.5827, 0.6213, 0.8004], ["Ta", 0.9325, 0.2127, 0.7145], ["Al", 0.834, 0.5067, 0.6703], ["O", 0.4765, 0.6267, 0.6924], ["O", 0.8091, 0.6332, 0.6505], ["O", 0.171, 0.0263, 0.9175], ["O", 0.0146, 0.459, 0.9571], ["Al", 0.6524, 0.4544, 0.7769], ["O", 0.4042, 0.6806, 0.8656], ["Al", 0.7173, 0.4047, 0.8443], ["O", 0.8268, 0.7392, 0.9585], ["Al", 0.091, 0.0592, 0.7321], ["O", 0.474, 0.1042, 0.9078], ["O", 0.5273, 0.0697, 0.6487], ["O", 0.8326, 0.1866, 0.7511], ["Al", 0.8477, 0.3079, 0.9378], ["O", 0.6176, 0.8137, 0.9619], ["O", 0.203, 0.5126, 0.9083], ["Al", 0.8141, 0.6299, 0.7198], ["Al", 0.7103, 0.6433, 0.833], ["Ta", 0.2206, 0.5321, 0.8686], ["O", 0.3653, 0.5879, 0.7723], ["O", 0.007, 0.9647, 0.6492], ["Al", 0.8826, 0.9179, 0.6788], ["O", 0.7883, 0.6364, 0.757], ["O", 0.2951, 0.2052, 0.8467], ["O", 0.5058, 0.2399, 0.7145], ["O", 0.8765, 0.9385, 0.9126], ["Al", 0.5577, 0.6741, 0.8754], ["Al", 0.4692, 0.8196, 0.9483], ["Al", 0.8928, 0.3558, 0.7705], ["O", 0.5535, 0.5182, 0.9619], ["O", 0.0834, 0.2145, 0.915], ["Al", 0.1702, 0.677, 0.6639], ["O", 0.715, 0.8623, 0.7637], ["O", 0.9409, 0.5903, 0.7051], ["Al", 0.4108, 0.1894, 0.8218], ["O", 0.8545, 0.0438, 0.6967], ["O", 0.0545, 0.9744, 0.6992], ["O", 0.7333, 0.3571, 0.76], ["O", 0.2518, 0.3824, 0.8031]]}, "structure_after_r2scan": {"lattice_angstrom": [[9.567, 5.524, 0.0], [-9.567, 5.524, 0.0], [0.0, 0.0, 45.858]], "sites_fractional": [["Ga", 0.9987, 0.5007, 0.6124], ["Ga", 0.164, 0.831, 0.6095], ["Ga", 0.9994, 0.9966, 0.6104], ["Ga", 0.172, 0.3383, 0.6127], ["Ga", 0.3337, 0.6639, 0.611], ["Ga", 0.3313, 0.1629, 0.6132], ["Ga", 0.5019, 0.4983, 0.6085], ["Ga", 0.6739, 0.8333, 0.6138], ["Ga", 0.5033, 0.0063, 0.6112], ["Ga", 0.6709, 0.3331, 0.6124], ["Ga", 0.8323, 0.664, 0.6117], ["Ga", 0.8369, 0.1684, 0.612], ["N", 0.1667, 0.6656, 0.5973], ["N", 0.3324, 0.9988, 0.5977], ["N", 0.1681, 0.1681, 0.599], ["N", 0.336, 0.5006, 0.5966], ["N", 0.5048, 0.8357, 0.6004], ["N", 0.4998, 0.3267, 0.5988], ["N", 0.6688, 0.6684, 0.5969], ["N", 0.8345, 1.0, 0.5981], ["N", 0.6707, 0.1688, 0.5969], ["N", 0.8335, 0.4985, 0.5973], ["N", 0.998, 0.8296, 0.5966], ["N", 0.0048, 0.3369, 0.5988], ["Ga", 0.1661, 0.666, 0.555], ["Ga", 0.3334, 0.0002, 0.5551], ["Ga", 0.1673, 0.1675, 0.5558], ["Ga", 0.333, 0.4999, 0.5546], ["Ga", 0.5014, 0.8339, 0.5562], ["Ga", 0.5002, 0.3314, 0.5555], ["Ga", 0.6678, 0.6679, 0.5549], ["Ga", 0.8329, 0.9999, 0.5555], ["Ga", 0.6677, 0.1676, 0.5551], ["Ga", 0.8334, 0.4998, 0.5552], ["Ga", 0.9991, 0.8322, 0.5547], ["Ga", 0.0008, 0.3342, 0.5558], ["N", 0.0, 0.5, 0.5412], ["N", 0.1667, 0.8333, 0.5412], ["N", 0.0, 0.0, 0.5412], ["N", 0.1667, 0.3333, 0.5412], ["N", 0.3333, 0.6667, 0.5412], ["N", 0.3333, 0.1667, 0.5412], ["N", 0.5, 0.5, 0.5412], ["N", 0.6667, 0.8333, 0.5412], ["N", 0.5, 0.0, 0.5412], ["N", 0.6667, 0.3333, 0.5412], ["N", 0.8333, 0.6667, 0.5412], ["N", 0.8333, 0.1667, 0.5412], ["Ga", 0.0, 0.5, 0.4986], ["Ga", 0.1667, 0.8333, 0.4986], ["Ga", 0.0, 0.0, 0.4986], ["Ga", 0.1667, 0.3333, 0.4986], ["Ga", 0.3333, 0.6667, 0.4986], ["Ga", 0.3333, 0.1667, 0.4986], ["Ga", 0.5, 0.5, 0.4986], ["Ga", 0.6667, 0.8333, 0.4986], ["Ga", 0.5, 0.0, 0.4986], ["Ga", 0.6667, 0.3333, 0.4986], ["Ga", 0.8333, 0.6667, 0.4986], ["Ga", 0.8333, 0.1667, 0.4986], ["N", 0.1667, 0.6667, 0.4846], ["N", 0.3333, 1.0, 0.4846], ["N", 0.1667, 0.1667, 0.4846], ["N", 0.3333, 0.5, 0.4846], ["N", 0.5, 0.8333, 0.4846], ["N", 0.5, 0.3333, 0.4846], ["N", 0.6667, 0.6667, 0.4846], ["N", 0.8333, 1.0, 0.4846], ["N", 0.6667, 0.1667, 0.4846], ["N", 0.8333, 0.5, 0.4846], ["N", 0.0, 0.8333, 0.4846], ["N", 1.0, 0.3333, 0.4846], ["Ga", 0.1667, 0.6667, 0.4419], ["Ga", 0.3333, 1.0, 0.4419], ["Ga", 0.1667, 0.1667, 0.4419], ["Ga", 0.3333, 0.5, 0.4419], ["Ga", 0.5, 0.8333, 0.4419], ["Ga", 0.5, 0.3333, 0.4419], ["Ga", 0.6667, 0.6667, 0.4419], ["Ga", 0.8333, 1.0, 0.4419], ["Ga", 0.6667, 0.1667, 0.4419], ["Ga", 0.8333, 0.5, 0.4419], ["Ga", 0.0, 0.8333, 0.4419], ["Ga", 1.0, 0.3333, 0.4419], ["N", 0.0, 0.5, 0.428], ["N", 0.1667, 0.8333, 0.428], ["N", 0.0, 0.0, 0.428], ["N", 0.1667, 0.3333, 0.428], ["N", 0.3333, 0.6667, 0.428], ["N", 0.3333, 0.1667, 0.428], ["N", 0.5, 0.5, 0.428], ["N", 0.6667, 0.8333, 0.428], ["N", 0.5, 0.0, 0.428], ["N", 0.6667, 0.3333, 0.428], ["N", 0.8333, 0.6667, 0.428], ["N", 0.8333, 0.1667, 0.428], ["Ga", 0.0, 0.5, 0.3853], ["Ga", 0.1667, 0.8333, 0.3853], ["Ga", 0.0, 0.0, 0.3853], ["Ga", 0.1667, 0.3333, 0.3853], ["Ga", 0.3333, 0.6667, 0.3853], ["Ga", 0.3333, 0.1667, 0.3853], ["Ga", 0.5, 0.5, 0.3853], ["Ga", 0.6667, 0.8333, 0.3853], ["Ga", 0.5, 0.0, 0.3853], ["Ga", 0.6667, 0.3333, 0.3853], ["Ga", 0.8333, 0.6667, 0.3853], ["Ga", 0.8333, 0.1667, 0.3853], ["N", 0.1667, 0.6667, 0.3713], ["N", 0.3333, 1.0, 0.3713], ["N", 0.1667, 0.1667, 0.3713], ["N", 0.3333, 0.5, 0.3713], ["N", 0.5, 0.8333, 0.3713], ["N", 0.5, 0.3333, 0.3713], ["N", 0.6667, 0.6667, 0.3713], ["N", 0.8333, 1.0, 0.3713], ["N", 0.6667, 0.1667, 0.3713], ["N", 0.8333, 0.5, 0.3713], ["N", 0.0, 0.8333, 0.3713], ["N", 1.0, 0.3333, 0.3713], ["H", 0.3333, 1.0, 0.3491], ["H", 0.1667, 0.1667, 0.3491], ["H", 0.3333, 0.5, 0.3491], ["H", 0.5, 0.8333, 0.3491], ["H", 0.6667, 0.6667, 0.3491], ["H", 0.6667, 0.1667, 0.3491], ["H", 0.8333, 0.5, 0.3491], ["H", 0.0, 0.8333, 0.3491], ["H", 1.0, 0.3333, 0.3491], ["Ga", 0.9986, 0.496, 0.998], ["Ga", 0.1587, 0.8337, 0.9997], ["Ga", 0.9981, 0.0032, 0.9997], ["Ga", 0.1709, 0.3339, 0.0004], ["Ga", 0.3285, 0.6631, 0.0028], ["Ga", 0.3354, 0.1669, 0.0003], ["Ga", 0.5029, 0.5004, 0.9996], ["Ga", 0.6603, 0.8327, 0.0018], ["Ga", 0.4979, 0.9993, 0.0025], ["Ga", 0.6665, 0.331, 0.9968], ["Ga", 0.8287, 0.6762, 0.9977], ["Ga", 0.8364, 0.167, 0.0012], ["N", 0.16, 0.6658, 0.0133], ["N", 0.3288, 0.9976, 0.0142], ["N", 0.1687, 0.1672, 0.0137], ["N", 0.3357, 0.5002, 0.0148], ["N", 0.4939, 0.8321, 0.0155], ["N", 0.5035, 0.332, 0.0135], ["N", 0.6657, 0.6698, 0.0152], ["N", 0.83, 0.9981, 0.0143], ["N", 0.6677, 0.1677, 0.014], ["N", 0.832, 0.5033, 0.0098], ["N", 0.9947, 0.8358, 0.0145], ["N", 0.004, 0.3351, 0.0146], ["Ga", 0.1648, 0.6665, 0.0562], ["Ga", 0.332, 0.9995, 0.0566], ["Ga", 0.167, 0.1667, 0.0564], ["Ga", 0.3342, 0.4996, 0.0569], ["Ga", 0.4995, 0.8332, 0.0575], ["Ga", 0.5012, 0.3334, 0.056], ["Ga", 0.667, 0.6669, 0.0568], ["Ga", 0.8332, 0.9996, 0.0567], ["Ga", 0.6672, 0.1677, 0.0565], ["Ga", 0.8328, 0.5007, 0.0548], ["Ga", 0.9985, 0.8334, 0.0564], ["Ga", 0.0012, 0.3341, 0.0566], ["N", 0.0, 0.5, 0.0706], ["N", 0.1667, 0.8333, 0.0706], ["N", 0.0, 0.0, 0.0706], ["N", 0.1667, 0.3333, 0.0706], ["N", 0.3333, 0.6667, 0.0706], ["N", 0.3333, 0.1667, 0.0706], ["N", 0.5, 0.5, 0.0706], ["N", 0.6667, 0.8333, 0.0706], ["N", 0.5, 0.0, 0.0706], ["N", 0.6667, 0.3333, 0.0706], ["N", 0.8333, 0.6667, 0.0706], ["N", 0.8333, 0.1667, 0.0706], ["Ga", 0.0, 0.5, 0.1133], ["Ga", 0.1667, 0.8333, 0.1133], ["Ga", 0.0, 0.0, 0.1133], ["Ga", 0.1667, 0.3333, 0.1133], ["Ga", 0.3333, 0.6667, 0.1133], ["Ga", 0.3333, 0.1667, 0.1133], ["Ga", 0.5, 0.5, 0.1133], ["Ga", 0.6667, 0.8333, 0.1133], ["Ga", 0.5, 0.0, 0.1133], ["Ga", 0.6667, 0.3333, 0.1133], ["Ga", 0.8333, 0.6667, 0.1133], ["Ga", 0.8333, 0.1667, 0.1133], ["N", 0.1667, 0.6667, 0.1272], ["N", 0.3333, 1.0, 0.1272], ["N", 0.1667, 0.1667, 0.1272], ["N", 0.3333, 0.5, 0.1272], ["N", 0.5, 0.8333, 0.1272], ["N", 0.5, 0.3333, 0.1272], ["N", 0.6667, 0.6667, 0.1272], ["N", 0.8333, 1.0, 0.1272], ["N", 0.6667, 0.1667, 0.1272], ["N", 0.8333, 0.5, 0.1272], ["N", 0.0, 0.8333, 0.1272], ["N", 1.0, 0.3333, 0.1272], ["Ga", 0.1667, 0.6667, 0.1699], ["Ga", 0.3333, 1.0, 0.1699], ["Ga", 0.1667, 0.1667, 0.1699], ["Ga", 0.3333, 0.5, 0.1699], ["Ga", 0.5, 0.8333, 0.1699], ["Ga", 0.5, 0.3333, 0.1699], ["Ga", 0.6667, 0.6667, 0.1699], ["Ga", 0.8333, 1.0, 0.1699], ["Ga", 0.6667, 0.1667, 0.1699], ["Ga", 0.8333, 0.5, 0.1699], ["Ga", 0.0, 0.8333, 0.1699], ["Ga", 1.0, 0.3333, 0.1699], ["N", 0.0, 0.5, 0.1839], ["N", 0.1667, 0.8333, 0.1839], ["N", 0.0, 0.0, 0.1839], ["N", 0.1667, 0.3333, 0.1839], ["N", 0.3333, 0.6667, 0.1839], ["N", 0.3333, 0.1667, 0.1839], ["N", 0.5, 0.5, 0.1839], ["N", 0.6667, 0.8333, 0.1839], ["N", 0.5, 0.0, 0.1839], ["N", 0.6667, 0.3333, 0.1839], ["N", 0.8333, 0.6667, 0.1839], ["N", 0.8333, 0.1667, 0.1839], ["Ga", 0.0, 0.5, 0.2265], ["Ga", 0.1667, 0.8333, 0.2265], ["Ga", 0.0, 0.0, 0.2265], ["Ga", 0.1667, 0.3333, 0.2265], ["Ga", 0.3333, 0.6667, 0.2265], ["Ga", 0.3333, 0.1667, 0.2265], ["Ga", 0.5, 0.5, 0.2265], ["Ga", 0.6667, 0.8333, 0.2265], ["Ga", 0.5, 0.0, 0.2265], ["Ga", 0.6667, 0.3333, 0.2265], ["Ga", 0.8333, 0.6667, 0.2265], ["Ga", 0.8333, 0.1667, 0.2265], ["N", 0.1667, 0.6667, 0.2405], ["N", 0.3333, 1.0, 0.2405], ["N", 0.1667, 0.1667, 0.2405], ["N", 0.3333, 0.5, 0.2405], ["N", 0.5, 0.8333, 0.2405], ["N", 0.5, 0.3333, 0.2405], ["N", 0.6667, 0.6667, 0.2405], ["N", 0.8333, 1.0, 0.2405], ["N", 0.6667, 0.1667, 0.2405], ["N", 0.8333, 0.5, 0.2405], ["N", 0.0, 0.8333, 0.2405], ["N", 1.0, 0.3333, 0.2405], ["H", 0.3333, 1.0, 0.2627], ["H", 0.1667, 0.1667, 0.2627], ["H", 0.3333, 0.5, 0.2627], ["H", 0.5, 0.8333, 0.2627], ["H", 0.6667, 0.6667, 0.2627], ["H", 0.6667, 0.1667, 0.2627], ["H", 0.8333, 0.5, 0.2627], ["H", 0.0, 0.8333, 0.2627], ["H", 1.0, 0.3333, 0.2627], ["O", 0.8091, 0.1618, 0.9126], ["Ta", 0.2269, 0.2104, 0.9305], ["O", 0.0058, 0.929, 0.7606], ["O", 0.0084, 0.0349, 0.9597], ["O", 0.7099, 0.8179, 0.6543], ["O", 0.1102, 0.8371, 0.9615], ["O", 0.9886, 0.9373, 0.862], ["O", 0.0569, 0.7898, 0.8195], ["Ta", 0.0264, 0.9422, 0.8238], ["O", 0.0726, 0.3958, 0.7012], ["O", 0.3689, 0.3128, 0.9055], ["O", 0.9962, 0.5371, 0.6529], ["Al", 0.1693, 0.2751, 0.8372], ["O", 0.2665, 0.8883, 0.7665], ["Ta", 0.6288, 0.6328, 0.6751], ["O", 0.9635, 0.7161, 0.9102], ["O", 0.6802, 0.5088, 0.6965], ["Al", 0.402, 0.4552, 0.7878], ["O", 0.4096, 0.8249, 0.913], ["Al", 0.8219, 0.8062, 0.771], ["Al", 0.627, 0.1074, 0.8323], ["O", 0.5882, 0.0899, 0.6992], ["O", 0.5654, 0.9934, 0.8613], ["Al", 0.193, 0.9889, 0.7693], ["O", 0.8386, 0.8149, 0.8092], ["Ta", 0.0002, 0.864, 0.9339], ["O", 0.571, 0.6798, 0.9123], ["Al", 0.4269, 0.9682, 0.782], ["Al", 0.0585, 0.5423, 0.7191], ["Al", 0.9077, 0.094, 0.9329], ["O", 0.2725, 0.954, 0.6969], ["Al", 0.6456, 0.2126, 0.732], ["Al", 0.6407, 0.6776, 0.9451], ["O", 0.5211, 0.2818, 0.8524], ["O", 0.5391, 0.5284, 0.857], ["Al", 0.6776, 0.0126, 0.7724], ["O", 0.5119, 0.504, 0.6479], ["O", 0.2053, 0.369, 0.6522], ["O", 0.7171, 0.5065, 0.813], ["O", 0.4588, 0.3302, 0.7976], ["O", 0.0431, 0.1973, 0.7386], ["Al", 0.1455, 0.9657, 0.6698], ["O", 0.3058, 0.123, 0.6545], ["O", 0.1934, 0.6108, 0.8217], ["O", 0.7959, 0.7681, 0.7023], ["O", 0.7442, 0.1026, 0.8058], ["O", 0.7921, 0.5523, 0.8655], ["Al", 0.1485, 0.7279, 0.8385], ["O", 0.9755, 0.3488, 0.7998], ["O", 0.4778, 0.0878, 0.8124], ["Al", 0.9095, 0.1997, 0.8255], ["O", 0.7577, 0.2742, 0.8474], ["O", 0.3606, 0.1726, 0.9598], ["Al", 0.1669, 0.4945, 0.7924], ["Al", 0.4127, 0.3522, 0.8677], ["O", 0.5603, 0.0661, 0.7564], ["O", 0.0216, 0.1268, 0.819], ["Ta", 0.2714, 0.486, 0.6843], ["O", 0.2934, 0.6424, 0.6501], ["O", 0.494, 0.446, 0.7531], ["O", 0.2165, 0.0545, 0.8043], ["Al", 0.8352, 0.9403, 0.8744], ["O", 0.2106, 0.3585, 0.9602], ["Al", 0.3868, 0.3041, 0.7309], ["O", 0.2682, 0.8787, 0.8586], ["Al", 0.921, 0.5691, 0.8888], ["O", 0.0371, 0.4914, 0.7553], ["O", 0.8608, 0.1769, 0.9621], ["O", 0.0307, 0.333, 0.8546], ["O", 0.482, 0.9829, 0.9617], ["O", 0.6697, 0.2792, 0.9559], ["O", 0.2768, 0.4083, 0.8632], ["Al", 0.7051, 0.1895, 0.6687], ["O", 0.251, 0.1362, 0.7447], ["O", 0.0735, 0.6102, 0.8684], ["O", 0.8306, 0.17, 0.6511], ["Al", 0.5136, 0.7269, 0.781], ["Ta", 0.4155, 0.9452, 0.885], ["Al", 0.1794, 0.4951, 0.9458], ["Al", 0.8634, 0.2529, 0.8788], ["O", 0.8011, 0.3034, 0.7031], ["O", 0.8386, 0.0922, 0.8598], ["O", 0.1568, 0.8244, 0.6508], ["O", 0.212, 0.644, 0.6994], ["O", 0.7003, 0.7853, 0.8576], ["O", 0.3144, 0.6588, 0.9619], ["Ta", 0.4299, 0.1001, 0.6839], ["Al", 0.4948, 0.1401, 0.9447], ["O", 0.7045, 0.3411, 0.6532], ["O", 0.509, 0.874, 0.7913], ["O", 0.8751, 0.4011, 0.9031], ["O", 0.3026, 0.3605, 0.7061], ["O", 0.5622, 0.6207, 0.8009], ["Ta", 0.9201, 0.2146, 0.714], ["Al", 0.8286, 0.5054, 0.6713], ["O", 0.4708, 0.6247, 0.6928], ["O", 0.8054, 0.6327, 0.651], ["O", 0.161, 0.024, 0.9171], ["O", 0.006, 0.4569, 0.9578], ["Al", 0.6354, 0.452, 0.7778], ["O", 0.3895, 0.68, 0.866], ["Al", 0.6985, 0.4029, 0.8454], ["O", 0.8196, 0.7384, 0.959], ["Al", 0.0764, 0.0638, 0.7327], ["O", 0.4624, 0.1021, 0.9079], ["O", 0.5235, 0.0698, 0.6495], ["O", 0.8104, 0.1871, 0.7498], ["Al", 0.8376, 0.3029, 0.9381], ["O", 0.6107, 0.8118, 0.9622], ["O", 0.1884, 0.5128, 0.9086], ["Al", 0.8093, 0.6324, 0.7207], ["Al", 0.6861, 0.6423, 0.8321], ["Ta", 0.206, 0.5315, 0.8688], ["O", 0.3456, 0.5825, 0.7725], ["O", 0.0014, 0.9646, 0.6495], ["Al", 0.8771, 0.9202, 0.6791], ["O", 0.7748, 0.6375, 0.7575], ["O", 0.2746, 0.203, 0.8473], ["O", 0.4936, 0.2391, 0.7153], ["O", 0.8638, 0.9341, 0.913], ["Al", 0.5409, 0.6702, 0.8761], ["Al", 0.4623, 0.8172, 0.9478], ["Al", 0.8783, 0.355, 0.7708], ["O", 0.5474, 0.517, 0.962], ["O", 0.0726, 0.2112, 0.9152], ["Al", 0.166, 0.6786, 0.6646], ["O", 0.6953, 0.8597, 0.7637], ["O", 0.9377, 0.5945, 0.7061], ["Al", 0.3902, 0.1863, 0.8223], ["O", 0.8448, 0.0434, 0.6972], ["O", 0.0497, 0.9825, 0.6994], ["O", 0.7194, 0.3575, 0.7609], ["O", 0.2342, 0.3818, 0.8049]]}, "definitions": "The barrier for holes is the channel's valence edge less the insulator's, and that for electrons is the insulator's conduction edge less the channel's. By our own rule, the glass's valence edge passes over one filled level for every 20 anions, which in oxides usually puts it 0.2 to 0.7 eV under the highest, and with nitrogen can put it further. Its conduction edge passes over up to as many empty levels that are spread over fewer than ten atoms.", "run_times": ["r²SCAN and HSE06 on the channel's crystal (4 atoms): 11 s on 16 vCPUs (Intel Xeon).", "melt, quench and vibrations of the glass with PET-MAD, 6 runs (119 atoms): 1,177 to 2,408 s each on 4 vCPUs (AMD EPYC, Intel Xeon).", "r²SCAN relaxation of the glass in the DFT code, 6 runs (119 atoms): 113 to 443 s each on 16 vCPUs (AMD EPYC, Intel Xeon).", "levels of the glass in the DFT code, once with HSE06 and twice with dielectric-dependent PBE0, 6 runs (119 atoms): 193 to 352 s each on 16 vCPUs (AMD EPYC, Intel Xeon).", "melt and quench of the insulator on the channel with PET-MAD, 10 runs (301 atoms): 743 to 2,340 s each on 16 vCPUs (AMD EPYC, Intel Xeon).", "r²SCAN relaxation of the stack in the DFT code, 10 runs (391 atoms): 323 to 954 s each on 16 vCPUs (AMD EPYC, Intel Xeon)."]}